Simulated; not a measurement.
{"formula": "Y3ScSi2C", "space_group": "Immm", "property": "orbital make-up of the electronic states", "method": {"name": "r²SCAN, with Löwdin's projections of the states", "program": "our DFT code", "known_error": "In our tests on 61 crystals, our DFT code and VASP agreed within 0.05 eV on a centre and 1 point on a share nine times in ten, but another choice of orbitals often changes a share by 10 to 60% of itself, and typically moves a centre by 0.1 eV, or by 0.3 for an early metal's d and 0.7 for a metal's p."}, "notes": ["Our DFT code projects the states on free atoms' orbitals, made orthogonal by Löwdin's method, and our own script averages over energy, so counts and shares are approximate.", "A shell's centre is the mean energy of the middle 80% of its filled states, over all its element's atoms, and its marks are the means around their 10% and 90% points. Its count includes its share of the bonds, so a formally empty shell has one too.", "Energies are from the Fermi level, and states are counted down to −17 eV. A shell may have gaps between its marks, so its centre is a mean and needn't be a level. Weight in a distant band can pull a mark far out, and the centre too.", "Densities of states are of both spins, and are converged to about 5%, except beside narrow peaks and in dips. Those at the Fermi level are averaged over about 0.1 eV, so beside a steep edge they take in its tail.", "The rest of the states lies in shells that aren't named, such as most elements' outer s, or in no orbital, as between the atoms. Most metals' empty p shells aren't projected on, so their neighbours' counts and shares take in part of that weight.", "The d shells of Y and Sc are wide enough to take in part of the neighbours' states, so their weight in the filled states and at the Fermi level can be too high."], "values": {"filled_shells": {"Y 4d": {"electrons_per_atom": 1.9, "centre_eV": null, "lower_mark_eV": null, "upper_mark_eV": -1.0}, "Sc 3d": {"electrons_per_atom": 1.7, "centre_eV": -2.38, "lower_mark_eV": null, "upper_mark_eV": -1.1}, "Si 3p": {"electrons_per_atom": 3.4, "centre_eV": -2.0, "lower_mark_eV": -3.4, "upper_mark_eV": -1.1}, "C 2p": {"electrons_per_atom": 3.4, "centre_eV": -2.52, "lower_mark_eV": -3.8, "upper_mark_eV": -1.3}}, "states_at_the_fermi_level_per_eV_per_atom": 0.07, "mean_states_per_eV_per_atom_in_ranges_from_the_fermi_level": {"−1.5 to 0 eV": 0.35, "−0.3 to 0 eV": 0.05, "0 to 0.3 eV": 0.19, "0 to 1.5 eV": 0.61}, "shares_at_the_fermi_level_percent": {"Y 4d": 58, "Si 3p": 17, "Sc 3d": 14, "C 2p": 5, "the rest": 6}, "states_at_the_fermi_level_per_eV_per_atom_of_its_element": {"Y 4d": 0.095, "Sc 3d": 0.067, "Si 3p": 0.041, "C 2p": 0.026}}, "structure": {"cell": {"a": 4.426, "b": 4.627, "c": 15.106}, "sites": [["Y", "2a", 0, 0, 0], ["Y", "4j", 0.5, 0, 0.333], ["Sc", "2c", 0.5, 0.5, 0], ["Si", "4j", 0.5, 0, 0.1358], ["C", "2d", 0.5, 0, 0.5]], "relaxed_in": "r²SCAN", "starting_structure": "a calculated one from the Alexandria database"}, "ground_state": {"method": "r²SCAN", "program": "our DFT code", "energy_above_hull_meV_per_atom": 44, "magnetic_order": "none"}, "notes_on_the_results": {"notes": ["Part of Y 4d lies far down, among the s bands, which pull its lower mark down to −7.4 eV, and can pull its centre too, which comes out at −2.64 eV, so neither is given as a value.", "Part of Sc 3d lies far down, among the s bands, which pull its lower mark down to −6.7 eV, so that isn't given as a value.", "Within 1.5 eV of the Fermi level the density of states, per eV and atom and averaged over about 0.1 eV, is highest (0.92) at +1.40 eV. Within 1.5 eV of the Fermi level it is lowest (0.044) at −0.10 eV."]}, "run_times": {"this_property": ["Our DFT code, r²SCAN single point with density of states (7 atoms, 9×9×9 k-mesh, 16×16×16 k-mesh for the density of states): 26 s on 16 vCPUs (Intel Xeon)."]}}